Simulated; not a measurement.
{"formula": "HfNi7P2", "space_group": "I4/mmm", "property": "Bader charges", "method": {"name": "r²SCAN, with Bader's analysis of the density", "program": "our DFT code", "known_error": "In our tests on over 100 crystals, our DFT code's and VASP's mean charges of an element differed by 0.01 e in the median, and by about 0.3 e at most, in perchlorates, where our DFT code's match a calculation with all the electrons."}, "notes": ["Sites are numbered by element in the order of the structure's list, and are given only where an element's atoms differ by 0.05 e or more.", "A Bader charge is not an oxidation state: in a salt it's usually smaller, and in an alloy it also counts how the atoms share the space.", "Our own script averages the atoms' charges, and gives any maximum of the density on a bond between two like atoms of a non-metal or metalloid to those atoms.", "Electrons between the atoms, as in an electride, count as an atom's unless the density has a maximum there.", "The values leave out spin–orbit coupling."], "values": {"mean_charges_e": {"Hf": 1.62, "Ni": -0.12, "P": -0.39}, "charges_of_unlike_sites_e": {"Ni1": -0.5, "Ni2": 0.21, "Ni3": -0.19}, "mean_basin_volumes_Å3": {"Hf": 12.1, "Ni": 11.8, "P": 13.2}}, "structure": {"cell": {"a": 3.679, "c": 17.849}, "sites": [["Hf", "2a", 0, 0, 0], ["Ni", "2b", 0, 0, 0.5], ["Ni", "4d", 0, 0.5, 0.25], ["Ni", "8g", 0, 0.5, 0.1061], ["P", "4e", 0, 0, 0.3227]], "relaxed_in": "r²SCAN", "starting_structure": "a calculated one from the Alexandria database"}, "ground_state": {"method": "r²SCAN", "program": "our DFT code", "energy_above_hull_meV_per_atom": 44, "magnetic_order": "none"}, "run_times": {"this_property": ["Our DFT code, r²SCAN single point with Bader charges (10 atoms, 800 k-points): 42 s on 4 vCPUs (AMD EPYC)."]}}